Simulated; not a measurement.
{"formula": "LaIr3Si2", "space_group": "Imma", "property": "relaxed structure and formation energy", "method": {"name": "r²SCAN", "program": "our DFT code", "known_error": "On alloys and other crystals with few anions or none in our tests, it missed measured formation enthalpies by 0.05 eV per atom and volumes by 1.5% on average. Its competing phases and elements may have used any of our builds. Put on one zero, their energies agreed within 0.13 meV per atom in nine of ten, but about one magnetic run in fifty ended in another state."}, "notes": ["A learned potential took the relaxation's first steps, and DFT finished it. No distortion of lower symmetry was looked for, except any that an order of spins or orbitals brings, so the crystal may be unstable against one.", "The values with spin–orbit coupling rest on a further run, with no atom moved. All the others leave it out. In our tests on six compounds, our DFT code and VASP differed by 0.01 eV per atom on average in the coupling's effect on the formation energy.", "The hull is built from a list of measured and predicted phases of these elements, in the same method. Most of those were relaxed by a learned potential and then loosely by DFT, which in a few left the potential's cell as it was.", "In our tests the cohesive energies of 22 transition metals missed by 0.4 eV per atom on average, and a compound carries its elements' errors in proportion.", "The states at the Fermi level are averaged over about 0.1 eV.", "A label such as Ir1 counts that element's sites, in the structure's order.", "The formation energy is relative to double hcp La, fcc Ir and diamond Si."], "values": {"formation_energy_eV_per_atom": -1.035, "energy_above_hull_meV_per_atom": 0, "cohesive_energy_eV_per_atom": 6.81, "band_gap_eV": 0.0, "states_at_fermi_level_per_eV_per_atom": 0.21, "unenhanced_sommerfeld_coefficient_mJ_per_K2_per_mol_of_atoms": 0.49, "density_g_per_cm3": 12.84, "volume_Å3_per_atom": 16.63, "magnetic_order": "none", "formation_energy_with_spin_orbit_eV_per_atom": -1.011, "band_gap_with_spin_orbit_eV": 0.0, "states_at_fermi_level_with_spin_orbit_per_eV_per_atom": 0.22, "dimensions_of_bonding": 3, "is_polar": false, "nearest_neighbours_Å": {"Ir–Si": 2.43, "La–Ir": 3.18}, "neighbours": {"La": "12 Ir at 3.18 to 3.54 Å, 6 Si (2 at 3.19, 2 at 3.26 and 2 at 3.38 Å) and 2 La at 3.61 Å", "Ir1": "4 Si at 2.48 Å, 4 Ir at 2.84 Å and 4 La (2 at 3.22 and 2 at 3.48 Å)", "Ir2": "4 Si (2 at 2.43 and 2 at 2.44 Å), 5 Ir (2 at 2.84, 2 at 2.86 and 1 at 3.17 Å) and 4 La (2 at 3.18 and 2 at 3.54 Å)", "Si": "6 Ir (2 at 2.43, 2 at 2.44 and 2 at 2.48 Å), 2 Si at 2.76 and 3.37 Å and 3 La (1 at 3.19, 1 at 3.26 and 1 at 3.38 Å)"}, "lowest_mixture_of_other_formulas": [{"formula": "La5Ir19Si12", "space_group": "P-62m", "share_of_atoms": 0.667, "formation_energy_eV_per_atom": -0.983, "structure_is_by_analogy": true}, {"formula": "LaIr2Si2", "space_group": "I4/mmm", "share_of_atoms": 0.185, "formation_energy_eV_per_atom": -1.125, "structure_is_from": "the Materials Project"}, {"formula": "LaIr2Si", "space_group": "I4_1/amd", "share_of_atoms": 0.148, "formation_energy_eV_per_atom": -1.075, "structure_is_by_analogy": true}], "energy_above_that_mixture_meV_per_atom": -12}, "structure": {"cell": {"a": 7.189, "b": 9.832, "c": 5.648}, "sites": [["La", "4e", 0, 0.25, 0.7221], ["Ir", "4c", 0.25, 0.25, 0.25], ["Ir", "8f", 0.2798, 0, 0], ["Si", "8h", 0, 0.0786, 0.2025]], "relaxed_in": "r²SCAN", "before_relaxation": {"source": "a calculated one from the Open Quantum Materials Database", "space_group": "Imma", "cell": {"a": 7.274, "b": 9.86, "c": 5.668}, "sites": [["La", "4e", 0, 0.25, 0.7248], ["Ir", "4c", 0.25, 0.25, 0.25], ["Ir", "8f", 0.2783, 0, 0], ["Si", "8h", 0, 0.0794, 0.2047]]}}, "notes_on_the_results": {"notes": ["An estimate puts this formula's other structure higher. It rests on a stored DFT result in ABINIT's r²SCAN, shifted by a fit to the scale of our DFT code's r²SCAN. Only the shift depends on a structure that a learned potential relaxed. The nearest is in space group P6/mmm, and is estimated to lie about 25 meV per atom higher.", "The relaxed crystal is itself among the listed phases, one built by analogy with a form of PrIr₃Si₂.", "No lower state came from starting with parallel spins.", "Its electrons could fill whole bands, but these overlap the next by at least 1.07 eV."]}, "run_times": {"relaxation_and_ground_state": ["The learned potential PET-MAD, first guess at the structure, which DFT may not use (12 atoms): 15 s on 4 vCPUs (AMD EPYC).", "Our DFT code, r²SCAN single point, 4 runs (12 atoms): from 10 s (160 k-points, light settings) to 17 s (160 k-points, spin-polarised, light settings) on 4 vCPUs (AMD EPYC), summing to 56 s.", "Our DFT code, r²SCAN single point (12 atoms, 576 k-points): 10 s on 16 vCPUs (AMD EPYC).", "Our DFT code, r²SCAN relaxation (12 atoms, 192 k-points, 6 steps): 12 s on 16 vCPUs (AMD EPYC).", "Our DFT code, r²SCAN single point with band energies (12 atoms, 240 k-points, bands at 188 k-points): 15 s on 16 vCPUs (AMD EPYC).", "Our DFT code, r²SCAN single point with density of states (12 atoms, 5×5×5 k-mesh, 10×10×10 k-mesh for the density of states): 9 s on 16 vCPUs (AMD EPYC).", "Our DFT code, r²SCAN+SOC single point with density of states (12 atoms, 5×5×5 k-mesh, 10×10×10 k-mesh for the density of states): 31 s on 16 vCPUs (AMD EPYC).", "Together these used 25 vCPU-minutes."]}}